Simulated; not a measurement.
{"formula": "Na4CoO4", "space_group": "P-1", "property": "magnetic ground state among collinear orders", "method": {"name": "r²SCAN+U (U = 2.3 eV on Co)", "program": "dft", "known_error": "On oxides and halides with a U in our tests, it told rightly whether a magnet has a net moment or is an antiferromagnet in 158 of 184, missed measured ordered moments by 0.3 μB on average, and gave an order to 10 of 11 that really have none. Its competing phases and elements may have used one too. Put on one zero, their energies agreed within 0.13 meV per atom in nine of ten, but about one magnetic run in fifty ended in another state."}, "notes": ["The moments are spins alone, and a site's is that within a sphere whose radius is about 0.4 of its atom's shortest bond.", "A label such as O1 counts that element's sites, in the structure's order.", "In our tests on oxides, the gap in r²SCAN with a U missed measured ones by 0.5 eV on average, and was about as often too wide as too narrow."], "caution": "Some of these results are doubtful; see the notes after them.", "structure": {"cell": {"a": 5.656, "b": 5.673, "c": 8.595, "alpha": 71.4, "beta": 80.84, "gamma": 68.28}, "sites": [["Na", "2i", 0.2318, 0.4789, 0.0698], ["Na", "2i", 0.2488, 0.2382, 0.4863], ["Na", "2i", 0.244, 0.6002, 0.6802], ["Na", "2i", 0.2582, 0.0516, 0.8971], ["Co", "2i", 0.2199, 0.843, 0.2543], ["O", "2i", 0.0223, 0.1664, 0.1386], ["O", "2i", 0.0265, 0.6337, 0.3041], ["O", "2i", 0.3539, 0.8458, 0.4279], ["O", "2i", 0.4757, 0.7061, 0.1174]], "relaxed_in": "r²SCAN+U (U = 2.3 eV on Co)", "starting_structure": "a calculated one from the Open Quantum Materials Database"}, "values": {"magnetic_order": "antiferromagnetic", "kind_of_order_is_decided_in_this_method": true, "net_moment_μB_per_formula_unit": 0.0, "site_moments_μB": {"Co": [2.99, -2.99], "O1": [0.36, -0.36], "O2": [0.36, -0.36], "O3": [0.38, -0.38], "O4": [0.36, -0.36]}, "list_of_orders": [{"order": "the ground state's order (spins opposed in none of the Co–Co pairs at 4.87 Å, all at 5.04 Å, none at 5.21 Å and none at 5.26 Å)", "energy_meV_per_magnetic_atom": -8.9}, {"order": "spins opposed in all of the Co–Co pairs at 4.87 Å, none at 5.04 Å, none at 5.21 Å and none at 5.26 Å", "energy_meV_per_magnetic_atom": -8.1}, {"order": "spins opposed in none of the Co–Co pairs at 4.87 Å, none at 5.04 Å, all at 5.21 Å and all at 5.26 Å", "energy_meV_per_magnetic_atom": -7.9}, {"order": "spins opposed in none of the Co–Co pairs at 4.87 Å, all at 5.04 Å, all at 5.21 Å and none at 5.26 Å", "energy_meV_per_magnetic_atom": -7.7}, {"order": "parallel spins", "energy_meV_per_magnetic_atom": 0}]}, "ground_state": {"method": "r²SCAN+U", "program": "dft", "energy_above_hull_meV_per_atom": 0}, "notes_on_the_results": {"notes": ["By their coarse meshes of k-points, the list's energies can be several meV off.", "Spins are parallel out to 4.87 Å, and opposed in all of the Co–Co pairs at 5.04 Å and in none at 5.21 Å. The spins form (011) layers 1.0 to 4.0 Å apart, two up and two down.", "This is the lowest state found from 17 collinear starts. The list's distances and energies, per Co, are from rougher runs with fewer k-points, on the structure relaxed from parallel spins. With the full k-points, and relaxed only where that promised a gain, this state lies 8.9 meV per Co below parallel spins. Relaxing this order promised next to no gain, so its structure is the one to which the parallel start relaxed. The list leaves out further states, from −7.7 up."]}}